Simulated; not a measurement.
{"formula": "Ba3CaSi2", "space_group": "Ibam", "property": "point defect", "of": {"defect": "K on Ba's site", "site": ["Ba", "4a", 0, 0, 0.25]}, "method": {"name": "HSE06 supercell at one k-point, with the atoms held where r²SCAN left them after a search in PBEsol, and corrected for its size", "program": "VASP 6.6.1, with our DFT code for the band gap and the permittivities, and pydefect 0.10.1 for the correction"}, "notes": ["Charges from +1 to −1 were calculated, in a supercell of 48 atoms whose images lie 10.6 Å apart. There, at one mean-value k-point, away from Γ, VASP relaxed eight defect structures with PBEsol, and then, with r²SCAN, the best at each charge that the defect held. A relaxation stops, often at its first step in the second functional, once it is predicted to gain under 4 meV more in the first or 8 meV in the second, and that gain is counted. One that runs out of steps may have up to 50 meV left. The size correction (after Kumagai and Oba) uses a static permittivity of 21 to 63 by axis, from our DFT code's perturbation theory with r²SCAN. That functional gives this crystal a direct gap of only 0.15 eV, so the permittivity is a rough one, from a coarse k-mesh that avoids the points of high symmetry. Of two sites it is on the one that is lowest at a charge of −1, by 0.00 eV in PBEsol. Its other charges were started only there, and on another site its levels may differ.", "Only the nearest neighbours are listed, so longer bonds may be left out.", "A shallow level's depth isn't the hybrid's own, since the model takes its mass and permittivity from the study in r²SCAN."], "caution": "The crystal's structure or ground state is in some doubt; see the notes after the results.", "values": {"host_band_gap_eV": 0.34, "stable_charges": [0, -1], "transition_levels": [{"charges": "0/-1", "above_valence_band_eV": 0.0, "below_conduction_band_eV": 0.34, "kind": "shallow acceptor"}]}, "structure": {"cell": {"a": 7.693, "b": 16.066, "c": 7.276}, "sites": [["Ba", "4a", 0, 0, 0.25], ["Ba", "8j", 0.204, 0.313, 0], ["Ca", "4b", 0.5, 0, 0.25], ["Si", "8j", 0.2225, 0.6131, 0]], "relaxed_in": "r²SCAN", "starting_structure": "a calculated one from the Alexandria database"}, "ground_state": {"method": "r²SCAN", "program": "our DFT code", "energy_above_hull_meV_per_atom": 44, "magnetic_order": "none"}, "notes_on_the_results": {"notes": ["VASP then ran HSE06 on two of the defect's structures and on the perfect cell, with the atoms held. Those are the states that were stable in r²SCAN or might become so, and the hybrid hasn't tested any other charge. The valence-band top is the perfect cell's highest level, moved by r²SCAN's step from its k-point to the true top, and the gap of 0.3 eV is HSE06's by our DFT code.", "As the Fermi level rises through the gap, the defect's charge goes from 0 to −1. (0/−1) is shallow: no deeper state of its hole was found, and a hydrogen-like model with a calculated band mass of 0.37 free-electron masses binds it by under 0.01 eV. No positive state was found to be stable in the gap.", "Counting from the valence-band top, the study from r²SCAN's energies, in the same gap, has (0/−1) shallow, under 0.01 eV from the valence-band top by a hydrogen-like model.", "At a charge of −1, it has 4 Si at 3.42 Å, 6 Ba at 3.56 to 4.10 Å and 2 Ca at 3.80 Å, where Ba had 4 Si at 3.34 Å, 6 Ba at 3.64 to 4.19 Å and 2 Ca at 3.85 Å.", "The remaining notes are on the crystal's structure and ground state.", "In r²SCAN, a gap as narrow as this crystal's is often half the real one, or less."], "on_the_method": {"known_error": "Only two deep acceptors' levels were checked, which were 0.06 and 0.13 eV deeper than measured."}}, "run_times": {"this_property": ["Our DFT code, r²SCAN single point, 2 runs (12 atoms): 5 s (24 k-points) and 9 s (96 k-points) on 4 vCPUs (AMD EPYC).", "Our DFT code, HSE06 single point with band energies, 3 runs (12 atoms, 32 k-points): from 2.4 min to 3.3 min (both of those: bands at 4 k-points) on 16 vCPUs, summing to 8.3 min.", "Our DFT code, r²SCAN single point with band energies (12 atoms, 48 k-points, bands at 4 k-points): 17 s on 4 vCPUs (Intel Xeon).", "Our DFT code, r²SCAN DFPT permittivity and Born charges with their ground state (12 atoms, 16 k-points): 2.3 min on 16 vCPUs (AMD EPYC).", "Our DFT code, r²SCAN DFPT Γ-point phonons with their ground state (12 atoms, 16 k-points): 9.3 min on 16 vCPUs (Intel Xeon).", "pydefect, finite-size charge corrections, 14 runs: 2 to 4 s each on 4 vCPUs (AMD EPYC), summing to 35 s.", "Its runs, timed or not, include those on the perfect crystal, and the semilocal search for the defect's structures."]}}